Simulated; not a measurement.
{"material": "amorphous C₄₂H₂₉Si₂₉ at 2.321 g/cm³", "nominal_atomic_percent": {"C": 42.0, "H": 29.0, "Si": 29.0}, "how_its_cells_were_made": "Learned potentials (NEPs) cooled 6 melts of about 124 atoms (starting temperature 3400 to 4000 K) at 7.4 to 31 K/ps, at the stated density. Of several coolings of each, the amorphous one of lowest energy was annealed by the learned potential PET-MAD. The amorphous ones were 6 from the NEP fitted to PBEsol. VASP, in r²SCAN+rVV10 without spin, then relaxed each glass's atoms at 0 K. Springs hindered gas molecules from forming while it was hot. The density is an input. So fast a quench leaves far more dangling bonds than a real film has, and the composition may really crystallise or unmix.", "cells": 6, "density": {"method": "It's an input.", "g_per_cm3": 2.32}, "pressure": {"method": "The static pressure at that density, in r²SCAN+rVV10 by our DFT code.", "known_error": "It was within 1.5 GPa of VASP's in 19 films. It depends on the quench, and isn't a prediction of a deposited film's stress.", "gpa": -0.5}, "thermal_conductivity": {"method": "Calculated by the harmonic theory of Allen and Feldman, in r²SCAN+rVV10 without spin, by our plane-wave PAW DFT code. That relaxed each cell's atoms again at its volume, to 0.003 eV/Å, and found its force constants by perturbation theory, at 500 eV and the k-point (¼, ¼, ¼). They were interpolated to 4×4×4 wavevectors, with the long-ranged forces of the Born charges. Those forces are left out in cells 1, 2, 3, 4 and 5, where the filled and empty levels at that k-point, which may be a defect's, lie within 0.5 eV, and the levels there are smeared by 0.05 eV. A mode's diffusivity sums its couplings to the others by the heat flux, and we gave that sum's delta function a Gaussian's standard deviation of 1.8 to 1.9 meV, which is four spacings of the lower half of the modes. The modes have Bose–Einstein statistics, and the structure is frozen at every temperature. Anharmonicity, the long free paths of sound waves, any electrons' heat and a film's interfaces are left out.", "known_error": "It failed its check, and can read far too low. For 17 films of silicon nitride, silicon and carbon at room temperature, it gave a median 0.7 of the measured value, and 0.4 to 1.0 for eight in ten. It told them apart no better than one constant does. Hydrogenated silicon came out at a third of the measured value, and a bulk diamond-like carbon at under a tenth. Three carbon films read 0.8 to 1.5 at room temperature, and 0.4 to 0.9 at 100 K.", "numerical_tests": "In tests on ten networks' cells, more k-points moved the value at 300 K by 1% or less, and the Born charges' forces by up to 3%. Twice the atoms raised silicon's by 11%. VASP's force constants, with our own sum, agreed within about 1% in one cell.", "cautions": ["Some of these results are doubtful; see the notes after them."], "at_300_k_w_per_m_k": 0.965, "its_standard_error_over_the_cells": 0.02, "by_cell_at_300_k_w_per_m_k": {"1": 0.98, "2": 0.958, "3": 0.955, "4": 1.03, "5": 0.899, "6": 0.967}, "thermal_diffusivity_at_300_k_mm2_per_s": 0.492, "by_temperature_w_per_m_k": {"100 K": 0.393, "150 K": 0.612, "200 K": 0.771, "250 K": 0.884, "300 K": 0.965, "400 K": 1.07, "500 K": 1.13, "600 K": 1.16}, "notes_on_the_results": {"cautions": ["In every cell, halving or doubling the Gaussian changes the value at 100 K by 16 to 22%."]}}, "minimum_thermal_conductivity": {"method": "Cahill and Pohl's formula, for comparison, with the speeds of sound from Voigt's averages of VASP's r²SCAN+rVV10 elastic constants. For those a learned potential proposed how the ions follow a strain.", "known_error": "For 17 films, the value at 300 K was a median 0.75 of the measured one, and 0.55 to 1.5 for eight in ten. It told them apart no better than one constant does.", "longitudinal_and_transverse_speeds_km_per_s": [9.49, 5.79], "at_300_k_w_per_m_k": 1.7, "at_high_temperature_w_per_m_k": 2.6}, "thermodynamics": {"method": "Our harmonic sums over the same r²SCAN+rVV10 modes of our DFT code, at constant volume.", "known_error": "They weren't checked against measurements. They leave out anharmonicity, expansion, the glass transition and the configurational entropy.", "heat_capacity_j_per_g_k": {"100 K": 0.178, "150 K": 0.355, "200 K": 0.532, "250 K": 0.699, "300 K": 0.845, "400 K": 1.07, "500 K": 1.23, "600 K": 1.34}, "vibrational_entropy_at_300_k_j_per_k_and_mole_of_atoms": 7.9, "zero_point_energy_mev_per_atom": 163.0}, "vibrations": {"method": "Our sums over the same harmonic r²SCAN+rVV10 modes and Allen–Feldman diffusivities of our DFT code, with the cells pooled. A participation ratio is 1 where all atoms share a mode's energy equally.", "known_error": "They weren't checked against measurements. In four cells of various glasses, VASP's wavenumbers agreed within about 5 cm⁻¹ (root mean square). So small a cell describes the lowest band poorly, and overstates a localised mode's participation ratio.", "columns": ["per cent of the modes", "their mean diffusivity in mm²/s", "per cent of the conductivity at 300 K", "their mean participation ratio at Γ", "per cent of the infrared intensity at Γ, by the Born charges of cell 6"], "by_wavenumber_per_cm": {"0 to 200": [5.2, 1.398, 30.9, 0.3, 1.1], "200 to 400": [19.7, 0.626, 46.3, 0.34, 2.9], "400 to 600": [15.3, 0.345, 15.4, 0.3, 7.2], "600 to 800": [20.5, 0.144, 5.6, 0.25, 45.5], "800 to 1000": [16.8, 0.08, 1.6, 0.13, 32.5], "1000 to 1200": [8.0, 0.026, 0.2, 0.05, 6.7], "1200 to 1400": [3.3, 0.004, 0.0, 0.03, 0.4], "1400 to 1600": [1.5, 0.007, 0.0, 0.03, 0.5], "2000 to 2200": [0.4, 0.002, 0.0, 0.01, 0.8], "2200 to 2400": [0.1, 0.0, 0.0, 0.01, 0.5], "2800 to 3000": [3.2, 0.001, 0.0, 0.01, 1.3], "3000 to 3200": [5.8, 0.002, 0.0, 0.02, 0.7], "3200 to 3400": [0.1, 0.0, 0.0, 0.01, 0.0]}}, "run_times": ["r²SCAN+rVV10 relaxation, perturbation theory and Allen–Feldman sums in our DFT code, 5 runs (124 to 125 atoms): 504 to 645 s each on 16 vCPUs (AMD EPYC).", "r²SCAN+rVV10 relaxation, perturbation theory with a field and Allen–Feldman sums in our DFT code (124 atoms): 620 s on 16 vCPUs (AMD EPYC)."]}